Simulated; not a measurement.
{"formula": "Ba3Sn4Ge2", "space_group": "C2/m", "property": "plasma frequency and Fermi velocity", "method": {"name": "r²SCAN", "program": "The DFT code and BoltzTraP2 26.3.1", "known_error": "In our tests on 28 metals, its plasma frequencies missed the measured ones by 13% in the median and were mostly too high, most of all in the magnets Fe and FeSn, at 1.7 and 2.6 times the measured."}, "notes": ["BoltzTraP2 interpolated the bands from 11327 irreducible k-points. The sums over the Fermi surface are at 300 K, without spin–orbit coupling. The plasma frequency is Drude's, unscreened. All electrons are taken to have one mean free path λ, which isn't calculated. Correlations that make electrons heavier are left out."], "caution": "Some of these results are doubtful; see the notes after them.", "structure": {"cell": {"a": 13.66, "b": 4.564, "c": 9.606, "beta": 89.79}, "sites": [["Ba", "2a", 0, 0, 0], ["Ba", "4i", 0.3433, 0, 0.3402], ["Sn", "4i", 0.0868, 0, 0.4041], ["Sn", "4i", 0.2501, 0, 0.9045], ["Ge", "4i", 0.4277, 0, 0.7656]], "relaxed_in": "r²SCAN", "starting_structure": "a calculated one from the Alexandria database"}, "values": {"plasma_frequency_eV": 0.84, "rms_fermi_velocity_1e5_m_per_s": 4.68, "resistivity_times_mean_free_path_1e-16_ohm_m2": 361, "lowest_plasma_frequency_eV": 0.52, "highest_plasma_frequency_eV": 1.11, "resistivity_times_mean_free_path_along_best_axis_1e-16_ohm_m2": 222, "resistivity_times_mean_free_path_along_worst_axis_1e-16_ohm_m2": 846}, "ground_state": {"method": "r²SCAN", "program": "dft", "energy_above_hull_meV_per_atom": 15, "magnetic_order": "none"}, "notes_on_the_results": {"notes": ["The plasma frequency is 1.11 eV along b, 0.79 at 15° from [10−1] and 0.52 at 5° from [101], with a root mean square of 0.84. On their own k-mesh, these sums have 0.041 states per eV and atom at the Fermi level.", "The resistivity times λ is 222 × 10⁻¹⁶ Ω m² along b, 382 at 21° from [10−1] and 846 along [101], with a harmonic mean of 361.", "These figures aren't quite converged: between the two densest k-meshes that were used, the lowest, the middle and the highest plasma frequency differ by 0.01, 0.02 and 0.04 eV, and their root mean square by 3%.", "In this method it has few carriers, whose number rests on a slight overlap of the bands, so these figures are only rough.", "The remaining notes are on the crystal's structure and ground state.", "The crystal's relaxation moved far from the starting structure.", "The ground state's bands, in r²SCAN, touch or overlap only slightly, and that functional can close a real gap."]}, "run_times": {"this_property": ["r²SCAN single point with band energies, 15 runs (9 atoms, 96 k-points): from 10 s (bands at 72 k-points) to 99 s (bands at 2,832 k-points) on 16 vCPUs (AMD EPYC), summing to 11 min.", "BoltzTraP2, band interpolation and Boltzmann transport, 4 runs (9 atoms, 3 bands): from 3 s (208 irreducible k-points) to 8 s (1,366 irreducible k-points) on 4 vCPUs (Intel Xeon), summing to 18 s.", "BoltzTraP2, band interpolation and Boltzmann transport, 2 runs (9 atoms, 3 bands): 41 s (3,935 irreducible k-points) and 7.6 min (11,327 irreducible k-points) on 32 vCPUs (AMD EPYC).", "Together these used 7.4 vCPU-hours."]}}